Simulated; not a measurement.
{"formula": "BaB2O4", "space_group": "R-3c", "property": "surface energy and band edges", "of": {"face": "(1 0 -1 7)", "termination": "O, with O (out of BO) at 0.28 Å, B at 0.76 Å, BaO2 at 0.91 Å, B (out of BO) at 1.03 Å and 2 O at 1.46 Å beneath it as cut"}, "method": {"name": "r²SCAN on a slab, with HSE06 for the band edges that are marked so", "program": "dft", "known_error": "In our tests on ten faces, ionisation energies were on average 0.4 eV off in HSE06 and 0.8 in r²SCAN, and up to 1.1 and 1.7 too low (MgO), and seven faces' affinities 0.3 and 0.4 eV off on average, and up to 0.9 and 1.2; the surface energy is untested."}, "notes": ["The band edges are the crystal's own, and leave out the face's states in the gap.", "The cut isn't flat, but goes round some atoms.", "The cut breaks 12.6 Ba–O (2.68 to 3.07 Å) bonds per nm², for the two new faces together.", "The slab is bare and stoichiometric. A learned potential (PET-OMat) chose its cut and starting positions, from which r²SCAN relaxed it, with its middle held. A reconstruction may have been missed.", "The remaining notes are on the crystal's structure and ground state.", "A real form can lie above another if it is made at high pressure or temperature. DFT can also misrank two forms, as r²SCAN puts rutile above anatase, and hcp Co above bcc.", "The gap in r²SCAN is typically 20 to 30% too narrow, by our tests."], "structure": {"cell": {"a": 7.247, "c": 39.425}, "sites": [["Ba", "6a", 0, 0, 0.25], ["Ba", "12c", 0, 0, 0.1506], ["B", "36f", 0.0347, 0.2115, 0.4621], ["O", "36f", 0.0098, 0.2704, 0.7974], ["O", "36f", 0.0333, 0.2051, 0.5388]], "relaxed_in": "r²SCAN", "starting_structure": "a measured one from the Crystallography Open Database", "slab": {"atoms": 210, "thickness_A": 21.0, "surface_cell": {"a": 7.25, "b": 20.01, "gamma": 100.4}}}, "values": {"surface_energy_J_per_m2": 0.47, "ionisation_energy_eV": 6.76, "electron_affinity_eV": 1.68, "ionisation_energy_hse06_eV": 7.61, "electron_affinity_hse06_eV": 1.41, "gap_at_face_eV": 3.97, "filled_surface_states_above_valence_top_eV": 1.1, "tensile_surface_stress_averaged_over_directions_N_per_m": 0.2, "outer_atoms_move_out_from_slab_middle_A": {"O": -0.07}}, "ground_state": {"method": "r²SCAN", "program": "dft", "energy_above_hull_meV_per_atom": 8, "magnetic_order": "none"}, "notes_on_the_results": {"notes": ["The remaining notes are on the crystal's structure and ground state.", "The crystal lies 8 meV per atom above another structure of this formula, one from our own calculations in space group P2_1/c."]}, "run_times": {"this_property": ["The learned potential PET-OMat, first guess at the structure, which DFT may not use (42 atoms): 11 s on 4 vCPUs (Intel Xeon).", "The learned potential PET-OMat, screening and relaxations of candidate slabs, 4 runs: from 4.4 min (at most 128 atoms, 1 face) to 15 min (at most 200 atoms, 4 faces) on 16 vCPUs, summing to 39 min.", "r²SCAN relaxation in a fixed cell, 8 runs (cell with vacuum): from 19 s (42 atoms, 9 k-points, 6 steps) to 4.5 min (210 atoms, 3 k-points, 8 steps) on 16 vCPUs (Intel Xeon), summing to 18 min.", "r²SCAN single point, 10 runs: from 28 s (84 atoms, 12 k-points) to 2.8 min (210 atoms, 3 k-points, cell with vacuum) on 16 vCPUs, summing to 12 min.", "r²SCAN single point, 5 runs (42 atoms): from 40 s (4 k-points, cell with vacuum) to 80 s (18 k-points) on 4 vCPUs (Intel Xeon), summing to 4.8 min.", "r²SCAN single point with band energies, 4 runs (cell with vacuum): from 42 s (84 atoms, 9 k-points, bands at 8 k-points) to 7.5 min (252 atoms, 3 k-points, bands at 10 k-points) on 16 vCPUs, summing to 17 min.", "r²SCAN single point with band energies (42 atoms, 16 k-points, bands at 1 k-point): 28 s on 4 vCPUs (Intel Xeon).", "HSE06 single point with band energies (42 atoms, 16 k-points, bands at 1 k-point): 48 s on 16 vCPUs (Intel Xeon).", "HSE06 single point, 3 runs (cell with vacuum): from 33 s (42 atoms, 4 k-points) to 9.7 min (168 atoms, 2 k-points) on 16 vCPUs (Intel Xeon), summing to 15 min.", "Together these used 27 vCPU-hours.", "These runs were for 4 cuts of its faces together."]}}